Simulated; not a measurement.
{"formula": "Ba6IrCu2", "space_group": "Pnnm", "property": "Mössbauer parameters", "of": {"nucleus": "193Ir"}, "method": {"name": "r²SCAN", "program": "dft", "known_error": "These runs use's own PAW data, which differ from the ground state's."}, "notes": ["Spin–orbit coupling is left out, which can move the gradients at and beside Ir. In our tests it moved some heavy elements' by next to nothing, and Bi's in Bi₂Se₃ by over half."], "structure": {"cell": {"a": 7.61, "b": 8.008, "c": 13.528}, "sites": [["Ba", "4g", 0.2199, 0.3168, 0], ["Ba", "8h", 0.2301, 0.841, 0.1591], ["Ir", "2a", 0, 0, 0], ["Cu", "4f", 0, 0.5, 0.1782]], "relaxed_in": "r²SCAN", "starting_structure": "a calculated one from the Alexandria database"}, "values": {"sites": {"Ir": {"isomer_shift_mm_per_s": 3.21, "quadrupole_splitting_mm_per_s": 0.34, "Vzz_1e21_V_per_m2": 2.07, "asymmetry": 0.61, "Vzz_axis": "at 43° to its shortest bond (to Ba)"}}}, "ground_state": {"method": "r²SCAN", "program": "dft", "energy_above_hull_meV_per_atom": null, "magnetic_order": "none", "kind_of_order_is_decided_in_this_method": false}, "notes_on_the_results": {"notes": ["The parameters are for atoms at rest. Velocities are for the γ ray of 73 keV. The splitting has the sign of eQVzz, for the ground level's tabulated quadrupole moment Q of +751 mb (Stone, IAEA, INDC(NDS)-0833, 2021).", "At Ir, a coarser mesh of k-points changes the quadrupole splitting by 0.03 mm/s.", "By Löwdin's projections in the DFT code, Ir's d orbitals hold 8.34 electrons, and dxy + dx²−y² − (dxz + dyz)/2 − dz² is −0.01, with z along the axis of Vzz. These counts move charge from anions to cations, so they compare only between sites with like neighbours, and to about 0.03 electron. A positive imbalance makes Vzz more positive, but uneven p orbitals, which aren't counted, often outweigh it.", "The isomer shift is against Ir metal, from the density at the nucleus by a straight line that is fitted to the measured shifts of 7 sites. So few sites make the known error itself unsure, and five of them are complex ions, which we calculated in salts of our own choice.", "The remaining notes are on the crystal's structure and ground state.", "We don't give the energy above the hull, which is in doubt."]}, "run_times": {"this_property": ["r²SCAN single point with electric field gradients (18 atoms, 224 k-points): 2.6 min on 4 vCPUs (Intel Xeon).", "r²SCAN single point with electric field gradients on a coarser k-mesh as a check (18 atoms, 120 k-points): 60 s on 4 vCPUs (Intel Xeon).", "r²SCAN single point (18 atoms, 120 k-points): 49 s on 16 vCPUs (Intel Xeon).", "Together these used 28 vCPU-minutes."]}}